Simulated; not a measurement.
{"formula": "BaV2O6", "space_group": "C2/m", "property": "band gap", "method": {"name": "HSE06, without phonons or spin–orbit coupling, but for the values that name the coupling", "program": "dft"}, "notes": ["Coordinates of k are in the reciprocal axes of the conventional cell."], "structure": {"cell": {"a": 11.027, "b": 3.754, "c": 7.477, "beta": 102.52}, "sites": [["Ba", "2a", 0, 0, 0], ["V", "4i", 0.2341, 0, 0.6564], ["O", "4i", 0.0984, 0, 0.7062], ["O", "4i", 0.2485, 0, 0.4015], ["O", "4i", 0.3436, 0, 0.8507]], "relaxed_in": "r²SCAN", "starting_structure": "a guess, made by putting other elements into another crystal's structure, and relaxing or resizing it with learned potentials"}, "values": {"band_gap_eV": 4.53, "gap_type": "indirect, but nearly direct", "valence_top_at": "zone-boundary point k = (0.5, 0.5, −0.5)", "conduction_bottom_at": "zone-boundary point k = (0.5, 0.5, 0)", "least_direct_gap_eV": 4.55, "least_direct_gap_at": "zone-boundary point k = (0.5, 0.5, −0.5)", "band_gap_with_spin_orbit_eV": 4.53}, "ground_state": {"method": "r²SCAN", "program": "dft", "energy_above_hull_meV_per_atom": 72, "band_gap_eV": 3.26, "magnetic_order": "none"}, "notes_on_the_results": {"notes": ["Spin–orbit coupling doesn't change the gap in r²SCAN on this structure, and so is taken not to change HSE06's.", "The remaining notes are on the crystal's structure and ground state.", "The crystal lies 72 meV per atom above another structure of this formula, one from the Materials Project in space group C222."], "on_the_method": {"known_error": "In our tests on 35 oxides of early transition metals to which it gave over 4 eV, HSE06's gap was always wider than the measured one, mostly an edge of absorption, by 1.0 eV on average."}}, "run_times": {"this_property": ["HSE06 single point with band energies (9 atoms, 36 k-points, bands at 5 k-points): 12 s on 16 vCPUs (AMD EPYC).", "r²SCAN+SOC single point with band energies (9 atoms, 60 k-points, with a search for the band edges over many further k-points): 10 s on 16 vCPUs (AMD EPYC).", "Together these used 5.9 vCPU-minutes.", "Of these, the runs added for a study of the band edges with spin–orbit coupling (methods run: r²SCAN+SOC) used 2.7 vCPU-minutes.", "A calculation may also rest on runs that weren't added for it."]}}